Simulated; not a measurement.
{"formula": "V2Ir9Pt", "space_group": "P4/mmm", "property": "orbital make-up of the electronic states", "method": {"name": "r²SCAN, with Löwdin's projections of the states", "program": "our DFT code", "known_error": "In our tests on 61 crystals, our DFT code and VASP agreed within 0.05 eV on a centre and 1 point on a share nine times in ten, but another choice of orbitals often changes a share by 10 to 60% of itself, and typically moves a centre by 0.1 eV, or by 0.3 for an early metal's d and 0.7 for a metal's p."}, "notes": ["Our DFT code projects the states on free atoms' orbitals, made orthogonal by Löwdin's method, and our own script averages over energy, so counts and shares are approximate.", "A shell's centre is the mean energy of the middle 80% of its filled states, over all its element's atoms, and its marks are the means around their 10% and 90% points. Its count includes its share of the bonds, so a formally empty shell has one too.", "Energies are from the Fermi level, and states are counted down to −12 eV, or −17 for V 3d. A shell may have gaps between its marks, so its centre is a mean and needn't be a level. Weight in a distant band can pull a mark far out, and the centre too.", "Densities of states are of both spins, and are converged to about 5%, except beside narrow peaks and in dips. Those at the Fermi level are averaged over about 0.1 eV, so beside a steep edge they take in its tail.", "The rest of the states lies in shells that aren't named, such as most elements' outer s, or in no orbital, as between the atoms. Most metals' empty p shells aren't projected on, so their neighbours' counts and shares take in part of that weight.", "These states are calculated without spin–orbit coupling, which would split Ir 5d and Pt 5d."], "structure": {"cell": {"a": 3.827, "c": 11.502}, "sites": [["V", "2g", 0, 0, 0.3311], ["Ir", "1c", 0.5, 0.5, 0], ["Ir", "2e", 0, 0.5, 0.5], ["Ir", "2h", 0.5, 0.5, 0.336], ["Ir", "4i", 0, 0.5, 0.1741], ["Pt", "1a", 0, 0, 0]], "relaxed_in": "r²SCAN", "starting_structure": "a calculated one from the Alexandria database"}, "values": {"filled_shells": {"V 3d": {"electrons_per_atom": 3.8, "centre_eV": -2.58, "lower_mark_eV": -5.9, "upper_mark_eV": -0.5}, "Ir 5d": {"electrons_per_atom": 7.9, "centre_eV": -3.67, "lower_mark_eV": -6.5, "upper_mark_eV": -0.9}, "Pt 5d": {"electrons_per_atom": 8.8, "centre_eV": -4.12, "lower_mark_eV": -6.8, "upper_mark_eV": -1.0}}, "states_at_the_fermi_level_per_eV_per_atom": 0.76, "mean_states_per_eV_per_atom_in_ranges_from_the_fermi_level": {"−1.5 to 0 eV": 0.99, "−0.3 to 0 eV": 0.84, "0 to 0.3 eV": 0.64, "0 to 1.5 eV": 0.93}, "shares_at_the_fermi_level_percent": {"Ir 5d": 66, "V 3d": 17, "Pt 5d": 9, "the rest": 8}, "states_at_the_fermi_level_per_eV_per_atom_of_its_element": {"V 3d": 0.77, "Ir 5d": 0.66, "Pt 5d": 0.85}}, "ground_state": {"method": "r²SCAN", "program": "our DFT code", "energy_above_hull_meV_per_atom": 34, "magnetic_order": "none"}, "notes_on_the_results": {"notes": ["Within 1.5 eV of the Fermi level the density of states, per eV and atom and averaged over about 0.1 eV, is highest (1.40) at the upper end of that range. Within 1.5 eV of the Fermi level it is lowest (0.57) at +0.30 eV."]}, "run_times": {"this_property": ["Our DFT code, r²SCAN single point with density of states (12 atoms, 243 k-points, 1,734-point k-mesh for the density of states): 24 s on 16 vCPUs (Intel Xeon)."]}}